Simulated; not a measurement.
{"formula": "TaTe4I", "space_group": "P-1", "property": "orbital make-up of the electronic states", "method": {"name": "r²SCAN+rVV10, with Löwdin's projections of the states", "program": "our DFT code", "known_error": "In our tests on 61 crystals, our DFT code and VASP agreed within 0.05 eV on a centre and 1 point on a share nine times in ten, but another choice of orbitals often changes a share by 10 to 60% of itself, and typically moves a centre by 0.1 eV, or by 0.3 for an early metal's d and 0.7 for a metal's p."}, "notes": ["Our DFT code projects the states on free atoms' orbitals, made orthogonal by Löwdin's method, and our own script averages over energy, so counts and shares are approximate.", "A shell's centre is the mean energy of the middle 80% of its filled states, over all its element's atoms, and its marks are the means around their 10% and 90% points. Its count includes its share of the bonds, so a formally empty shell has one too.", "Energies are from the valence-band top, and states are counted down to −17 eV. A shell may have gaps between its marks, so its centre is a mean and needn't be a level. Weight in a distant band can pull a mark far out, and the centre too.", "The shares of the highest filled and the lowest empty state are means over any states that are degenerate with them. Those within 0.3 eV can differ, since a flatter band nearby can outweigh that state.", "The rest of the states lies in shells that aren't named, such as most elements' outer s, or in no orbital, as between the atoms. Most metals' empty p shells aren't projected on, so their neighbours' counts and shares take in part of that weight.", "These states are calculated without spin–orbit coupling, which would split I 5p, Ta 5d and Te 5p."], "caution": "The crystal's structure or ground state is in some doubt; see the notes after the results.", "values": {"filled_shells": {"Ta 5d": {"electrons_per_atom": 4.1, "centre_eV": null, "lower_mark_eV": null, "upper_mark_eV": -0.6}, "Te 5s": {"electrons_per_atom": 1.9, "centre_eV": -10.97, "lower_mark_eV": -12.9, "upper_mark_eV": -6.4}, "Te 5p": {"electrons_per_atom": 4.0, "centre_eV": -2.75, "lower_mark_eV": -5.5, "upper_mark_eV": -0.7}, "I 5p": {"electrons_per_atom": 5.3, "centre_eV": -1.83, "lower_mark_eV": -4.2, "upper_mark_eV": -0.6}}, "shares_within_0.3_eV_of_the_valence_band_top_percent": {"Te 5p": 62, "Ta 5d": 17, "I 5p": 17, "Te 5s": 2, "the rest": 2}, "shares_within_0.3_eV_of_the_conduction_band_bottom_percent": {"Te 5p": 74, "Ta 5d": 22, "I 5p": 1, "the rest": 3}, "shares_of_the_highest_filled_state_percent": {"Te 5p": 64, "Ta 5d": 21, "I 5p": 12, "Te 5s": 1, "the rest": 2}, "shares_of_the_lowest_empty_state_percent": {"Te 5p": 66, "Ta 5d": 28, "Te 5s": 1, "I 5p": 1, "the rest": 4}}, "structure": {"cell": {"a": 6.729, "b": 7.918, "c": 8.568, "alpha": 112.53, "beta": 102.53, "gamma": 101.03}, "sites": [["Ta", "2i", 0.2495, 0.0013, 0.4989], ["Te", "2i", 0.0315, 0.8773, 0.7069], ["Te", "2i", 0.1198, 0.3288, 0.6704], ["Te", "2i", 0.3836, 0.8568, 0.1916], ["Te", "2i", 0.4614, 0.7483, 0.5751], ["I", "2i", 0.2489, 0.4004, 0.0728]], "relaxed_in": "r²SCAN+rVV10", "starting_structure": "a calculated one from the Materials Project"}, "ground_state": {"method": "r²SCAN+rVV10", "program": "our DFT code", "energy_above_hull_meV_per_atom": 0, "magnetic_order": "none"}, "notes_on_the_results": {"notes": ["Part of Ta 5d lies far down, among the s bands, which pull its lower mark down to −7.8 eV, and can pull its centre too, which comes out at −2.41 eV, so neither is given as a value.", "The remaining notes are on the crystal's structure and ground state.", "In r²SCAN+rVV10, a gap as narrow as this crystal's is often half the real one, or less."]}, "run_times": {"this_property": ["Our DFT code, r²SCAN+rVV10 single point with density of states (12 atoms, 100 k-points, 576-point k-mesh for the density of states): 74 s on 16 vCPUs (AMD EPYC)."]}}